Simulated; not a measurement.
{"formula": "K2S3O6", "space_group": "Pnma", "property": "electric field gradients and quadrupole couplings", "method": {"name": "r²SCAN", "program": "dft", "known_error": "In our tests on 74 crystals, 83 quadrupole couplings of various elements lay typically 10% from the measured ones, and within 25% four times in five, though small ones can be far off."}, "notes": ["The gradients are for atoms at rest. Vzz is the tensor's principal value of largest size. A coupling is the size of eQVzz/h, for the isotope's tabulated quadrupole moment Q (Stone, IAEA, INDC(NDS)-0833, 2021). A site's number counts its element's sites in the structure's order.", "The remaining notes are on the crystal's structure and ground state.", "The gap in r²SCAN is typically 20 to 30% too narrow, by our tests."], "values": {"sites": {"K1": {"Vzz_1e21_V_per_m2": 0.87, "asymmetry": 0.34, "Vzz_axis": "at 35° to its shortest bond (to O)", "isotope": "39K", "quadrupole_coupling_size_MHz": 1.27, "highest_NQR_line_MHz": 0.647}, "K2": {"Vzz_1e21_V_per_m2": 0.36, "asymmetry": 0.49, "Vzz_axis": "at 56° to its shortest bond (to O)", "isotope": "39K", "quadrupole_coupling_size_MHz": 0.522, "highest_NQR_line_MHz": 0.272}, "S1": {"Vzz_1e21_V_per_m2": 3.02, "asymmetry": 0.04, "isotope": "33S", "quadrupole_coupling_size_MHz": 5.07, "highest_NQR_line_MHz": 2.54}, "S2": {"Vzz_1e21_V_per_m2": -27.0, "asymmetry": 0.54, "isotope": "33S", "quadrupole_coupling_size_MHz": 45.3, "highest_NQR_line_MHz": 23.7}, "S3": {"Vzz_1e21_V_per_m2": 2.25, "asymmetry": 0.0, "isotope": "33S", "quadrupole_coupling_size_MHz": 3.78, "highest_NQR_line_MHz": 1.89}, "O1": {"Vzz_1e21_V_per_m2": 12.2, "asymmetry": 0.25, "isotope": "17O", "quadrupole_coupling_size_MHz": 7.56, "highest_NQR_line_MHz": 2.24}, "O2": {"Vzz_1e21_V_per_m2": 12.3, "asymmetry": 0.28, "isotope": "17O", "quadrupole_coupling_size_MHz": 7.61, "highest_NQR_line_MHz": 2.25}, "O3": {"Vzz_1e21_V_per_m2": 12.4, "asymmetry": 0.29, "isotope": "17O", "quadrupole_coupling_size_MHz": 7.68, "highest_NQR_line_MHz": 2.27}, "O4": {"Vzz_1e21_V_per_m2": 12.4, "asymmetry": 0.27, "isotope": "17O", "quadrupole_coupling_size_MHz": 7.66, "highest_NQR_line_MHz": 2.27}}}, "structure": {"cell": {"a": 9.818, "b": 5.726, "c": 13.676}, "sites": [["K", "4c", 0.1316, 0.25, 0.0907], ["K", "4c", 0.1769, 0.25, 0.7608], ["S", "4c", 0.031, 0.25, 0.3219], ["S", "4c", 0.0926, 0.25, 0.4703], ["S", "4c", 0.305, 0.25, 0.4699], ["O", "4c", 0.3255, 0.25, 0.576], ["O", "4c", 0.3836, 0.25, 0.1648], ["O", "8d", 0.0826, 0.0376, 0.2764], ["O", "8d", 0.1448, 0.5381, 0.9228]], "relaxed_in": "r²SCAN", "starting_structure": "a calculated one from the Materials Project"}, "ground_state": {"method": "r²SCAN", "program": "dft", "energy_above_hull_meV_per_atom": 41, "magnetic_order": "none"}, "run_times": {"this_property": ["r²SCAN single point with electric field gradients (44 atoms, 60 k-points): 8 s on 16 vCPUs (AMD EPYC)."]}}